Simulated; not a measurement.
{"formula": "Mg3Pd4", "space_group": "R-3", "property": "orbital make-up of the electronic states", "method": {"name": "r²SCAN, with Löwdin's projections of the states", "program": "our DFT code", "known_error": "In our tests on 61 crystals, our DFT code and VASP agreed within 0.05 eV on a centre and 1 point on a share nine times in ten, but another choice of orbitals often changes a share by 10 to 60% of itself, and typically moves a centre by 0.1 eV, or by 0.3 for an early metal's d and 0.7 for a metal's p."}, "notes": ["Our DFT code projects the states on free atoms' orbitals, made orthogonal by Löwdin's method, and our own script averages over energy, so counts and shares are approximate.", "A shell's centre is the mean energy of the middle 80% of its filled states, over all its element's atoms, and its marks are the means around their 10% and 90% points. Its count includes its share of the bonds, so a formally empty shell has one too.", "Energies are from the Fermi level, and states are counted down to −12 eV. A shell may have gaps between its marks, so its centre is a mean and needn't be a level. Weight in a distant band can pull a mark far out, and the centre too.", "Densities of states are of both spins, and are converged to about 5%, except beside narrow peaks and in dips. Those at the Fermi level are averaged over about 0.1 eV, so beside a steep edge they take in its tail."], "caution": "Some of these results are doubtful; see the notes after them.", "values": {"filled_shells": {"Pd 4d": {"electrons_per_atom": 9.6, "centre_eV": -3.1, "lower_mark_eV": -4.5, "upper_mark_eV": -1.5}}, "states_at_the_fermi_level_per_eV_per_atom": 0.38, "mean_states_per_eV_per_atom_in_ranges_from_the_fermi_level": {"−1.5 to 0 eV": 0.51, "−0.3 to 0 eV": 0.28, "0 to 0.3 eV": 0.39, "0 to 1.5 eV": 0.33}, "shares_at_the_fermi_level_percent": {"Pd 4d": 35, "the rest": 65}, "states_at_the_fermi_level_per_eV_per_atom_of_its_element": {"Pd 4d": 0.23}}, "structure": {"cell": {"a": 11.734, "c": 5.453}, "sites": [["Mg", "18f", 0.0461, 0.2314, 0.1792], ["Pd", "3a", 0, 0, 0], ["Pd", "3b", 0, 0, 0.5], ["Pd", "18f", 0.0486, 0.2442, 0.6718]], "relaxed_in": "r²SCAN", "starting_structure": "a calculated one from the Alexandria database"}, "ground_state": {"method": "r²SCAN", "program": "our DFT code", "energy_above_hull_meV_per_atom": 8, "magnetic_order": "none"}, "notes_on_the_results": {"notes": ["Within 1.5 eV of the Fermi level the density of states, per eV and atom and averaged over about 0.1 eV, is highest (1.24) at −1.40 eV. Within 1.5 eV of the Fermi level it is lowest (0.23) at −0.30 eV.", "The rest of the states lies in shells that aren't named, such as most elements' outer s, or in no orbital, as between the atoms. At the Fermi level it is so large that the named shells are a poor description. Most metals' empty p shells aren't projected on, so their neighbours' counts and shares take in part of that weight."]}, "run_times": {"this_property": ["Our DFT code, r²SCAN single point with density of states (14 atoms, 8×8×8 k-mesh, 14×14×14 k-mesh for the density of states): 68 s on 16 vCPUs (AMD EPYC)."]}}